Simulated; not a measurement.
{"formula": "BaLa4Ti4O15", "space_group": "P3c1", "property": "elastic stiffness", "method": {"name": "r²SCAN, from the stresses under strains of about 1% with the atoms relaxed, at 0 K", "program": "dft", "known_error": "In our tests of r²SCAN on semiconductors and insulators without moments, the bulk modulus was typically 6% from the measured one (167 crystals), and the shear modulus 4%, mostly too high (57)."}, "notes": ["The constants are the independent ones, in Voigt's notation, with x along a and y in the plane of a and b.", "The first three moduli are a polycrystal's, as Hill's means of Reuss's and Voigt's bounds, and they give the sound speeds and the Debye temperature. The hydrostatic bulk modulus is a single crystal's, in the limit of zero pressure. The minimum conductivity is Cahill's estimate of what vibrations alone would carry in the same solid fully disordered, at high temperature, and isn't the crystal's.", "An elastically stable crystal can still have unstable vibrations.", "The remaining notes are on the crystal's structure and ground state.", "In a wide-gap oxide of Ti, V, Nb, Ta, Mo or W, the gap in r²SCAN is typically 0 to 15% below the measured edge of absorption, by our tests."], "values": {"bulk_modulus_GPa": 152, "shear_modulus_GPa": 75.0, "young_modulus_GPa": 193, "poisson_ratio": 0.29, "elastically_stable": true, "elastic_constants_GPa": {"C11": 293, "C12": 117, "C13": 88.3, "C33": 215, "C44": 66.9, "C14": -20.7}, "density_g_per_cm3": 6.14, "hydrostatic_bulk_modulus_GPa": 149, "bulk_modulus_bounds_GPa": [149, 154], "shear_modulus_bounds_GPa": [71.9, 78.1], "universal_anisotropy_index": 0.47, "bulk_over_shear_modulus": 2.02, "young_moduli_along_x_y_z_GPa": [219, 219, 177], "linear_compressibilities_along_x_y_z_per_TPa": [1.75, 1.75, 3.22], "longitudinal_sound_speed_km_per_s": 6.4, "transverse_sound_speed_km_per_s": 3.5, "mean_sound_speed_km_per_s": 3.9, "debye_temperature_K": 498, "minimum_lattice_thermal_conductivity_W_per_m_K": 1.4}, "structure": {"cell": {"a": 5.579, "c": 22.579}, "sites": [["Ba", "2a", 0, 0, 0.0006], ["La", "2a", 0, 0, 0.1833], ["La", "2b", "1/3", "2/3", 0.0716], ["La", "2b", "1/3", "2/3", 0.3979], ["La", "2c", "2/3", "1/3", 0.291], ["Ti", "2a", 0, 0, 0.3419], ["Ti", "2b", "1/3", "2/3", 0.2384], ["Ti", "2c", "2/3", "1/3", 0.1341], ["Ti", "2c", "2/3", "1/3", 0.4482], ["O", "6d", 0.0055, 0.4792, 0.4839], ["O", "6d", 0.11, 0.334, 0.2903], ["O", "6d", 0.3344, 0.0894, 0.0994], ["O", "6d", 0.336, 0.1177, 0.8852], ["O", "6d", 0.4406, 0.0026, 0.6957]], "relaxed_in": "r²SCAN", "starting_structure": "a calculated one from the Materials Project"}, "ground_state": {"method": "r²SCAN", "program": "dft", "energy_above_hull_meV_per_atom": 11, "magnetic_order": "none"}, "run_times": {"this_property": ["r²SCAN relaxation in a fixed cell for the elastic constants, 5 runs (48 atoms, 36 k-points): from 83 s (4 steps) to 11 min (7 steps) on 4 vCPUs, summing to 32 min."]}}